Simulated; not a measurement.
{"formula": "YFe2SiC", "space_group": "Cmcm", "property": "relaxed structure and formation energy", "method": {"name": "r²SCAN", "program": "dft", "known_error": "On magnetic metals in our tests, it missed measured formation enthalpies by 0.08 eV per atom and volumes by 2% on average. Its competing phases and elements may have used any of our builds. Put on one zero, their energies agreed within 0.13 meV per atom in nine of ten, but about one magnetic run in fifty ended in another state."}, "notes": ["A learned potential took the relaxation's first steps, and DFT finished it. No distortion of lower symmetry was looked for, except any that an order of spins or orbitals brings, so the crystal may be unstable against one.", "The hull is built from a list of measured and predicted phases of these elements, in the same method. Most of those were relaxed by a learned potential and then loosely by DFT, which in a few left the potential's cell as it was.", "In our tests the cohesive energies of 22 transition metals missed by 0.4 eV per atom on average, and a compound carries its elements' errors in proportion.", "The states at the Fermi level are averaged over about 0.1 eV.", "Our list of phases has no other structure of this formula, so none was compared.", "r²SCAN puts the magnetic metals Cr, Fe and Co too low in energy beside many of their compounds, so one that has been made can seem unstable, most of all where that element is among its competing phases. In our tests, the formation energies of CoSb, Co₂P, Zr₂Co, HfCo₂, FeGe, FeSi and Cr₃Si lay about 0.1 to 0.2 eV per atom above measured ones, but those of Pt's alloys with Cr or Fe (CrPt₃, FePt, FePt₃ and Fe₃Pt) lay about as far below.", "r²SCAN can give a metal moments that are too large, or that the real one lacks, and can choose the wrong order."], "structure": {"cell": {"a": 3.607, "b": 10.672, "c": 7.05}, "sites": [["Y", "4c", 0, 0.4579, 0.25], ["Fe", "8f", 0, 0.1665, 0.0548], ["Si", "4c", 0, 0.7332, 0.25], ["C", "4a", 0, 0, 0]], "relaxed_in": "r²SCAN", "before_relaxation": {"source": "a calculated one from the Materials Project", "space_group": "Cmcm", "cell": {"a": 3.753, "b": 10.422, "c": 6.743}, "sites": [["Y", "4c", 0, 0.4507, 0.25], ["Fe", "8f", 0, 0.1655, 0.0627], ["Si", "4c", 0, 0.731, 0.25], ["C", "4a", 0, 0, 0]]}}, "values": {"formation_energy_eV_per_atom": -0.447, "energy_above_hull_meV_per_atom": 0, "cohesive_energy_eV_per_atom": 5.59, "band_gap_eV": 0.0, "states_at_fermi_level_per_eV_per_atom": 0.35, "unenhanced_sommerfeld_coefficient_mJ_per_K2_per_mol_of_atoms": 0.82, "density_g_per_cm3": 5.89, "volume_Å3_per_atom": 13.57, "magnetic_order": "antiferromagnetic", "kind_of_order_is_decided_in_this_method": true, "net_moment_μB_per_formula_unit": 0.0, "dimensions_of_bonding": 3, "is_polar": false, "nearest_neighbours_Å": {"Fe–C": 1.82, "Fe–Si": 2.38, "Y–C": 2.56}, "neighbours": {"Y": "4 C at 2.56 Å, 3 Si (1 at 2.94 and 2 at 3.00 Å), 10 Fe (4 at 3.10, 4 at 3.18 and 2 at 3.40 Å) and 4 Y (2 at 3.61 and 2 at 3.64 Å)", "Fe": "1 C at 1.82 Å, 3 Si (2 at 2.38 and 1 at 2.40 Å), 3 Fe (2 at 2.65 and 1 at 2.75 Å) and 4 Y (2 at 3.10 and 2 at 3.18 Å)", "Si": "6 Fe (4 at 2.38 and 2 at 2.40 Å) and 3 Y (1 at 2.94 and 2 at 3.00 Å)", "C": "2 Fe at 1.82 Å (180° apart) and 4 Y at 2.56 Å [CFe₂Y₄ octahedron]"}, "shortest_distances_of_other_pairs_Å": {"Si–Si": 3.61}, "lowest_mixture_of_other_formulas": [{"formula": "Y2Fe2Si2C", "space_group": "C2/m", "share_of_atoms": 0.6, "formation_energy_eV_per_atom": -0.618, "structure_is_from": "the Materials Project"}, {"formula": "Fe8Si", "space_group": "C2/m", "share_of_atoms": 0.257, "formation_energy_eV_per_atom": -0.115, "structure_is_from": "our own calculations"}, {"formula": "Y4C7", "space_group": "P2_1/c", "share_of_atoms": 0.079, "formation_energy_eV_per_atom": -0.451, "structure_is_from": "the Materials Project"}, {"formula": "C", "share_of_atoms": 0.064}], "energy_above_that_mixture_meV_per_atom": -12}, "measured": ["Measured: band gap 0 eV (a metal, no gap)."], "notes_on_the_results": {"notes": ["Through its 4 C, Y shares edges with 4 Y, and corners with 4 Y (Y–C–Y 180°). That count leaves out Fe and Si.", "The formation energy is relative to hcp Y (ferromagnetic in r²SCAN, unlike the real metal; the moments lower that metal by about 40 meV per Y atom), ferromagnetic bcc Fe, diamond Si and graphite."]}, "run_times": {"relaxation_and_ground_state": ["r²SCAN single point, 8 runs (10 atoms): from 12 s (72 k-points, spin-polarised) to 47 s (384 k-points, spin-polarised, light settings) on 4 vCPUs (AMD EPYC), summing to 3.9 min.", "r²SCAN single point, 11 runs (spin-polarised): from 10 s (10 atoms, 300 k-points, light settings) to 25 s (20 atoms, 200 k-points, light settings) on 16 vCPUs (AMD EPYC), summing to 3.3 min.", "r²SCAN relaxation, 9 runs (spin-polarised): from 11 s (10 atoms, 300 k-points, 3 steps) to 34 s (20 atoms, 144 k-points, 6 steps) on 16 vCPUs (AMD EPYC), summing to 3.7 min.", "r²SCAN single point, 4 runs (spin-polarised, light settings): from 25 s to 5.1 min (both of those: 10 atoms, 384 k-points) on 16 vCPUs (AMD EPYC), summing to 8.6 min.", "r²SCAN single point (10 atoms, 300 k-points, spin-polarised, light settings): 93 s on 4 vCPUs (AMD EPYC).", "r²SCAN relaxation (10 atoms, 300 k-points, spin-polarised, 11 steps): 4.0 min on 16 vCPUs (AMD EPYC).", "r²SCAN single point, 4 runs (10 atoms, spin-polarised): from 11 s (80 k-points) to 28 s (324 k-points, light settings) on 4 vCPUs (AMD EPYC), summing to 94 s.", "r²SCAN single point, 5 runs (spin-polarised): from 9 s (10 atoms, 400 k-points, light settings) to 24 s (20 atoms, 200 k-points, light settings) on 16 vCPUs (AMD EPYC), summing to 74 s.", "r²SCAN relaxation (10 atoms, 300 k-points, spin-polarised, 5 steps): 13 s on 16 vCPUs (AMD EPYC).", "r²SCAN single point with band energies (20 atoms, 336 k-points, bands at 168 k-points, spin-polarised): 45 s on 16 vCPUs (AMD EPYC).", "Together these used 6.3 vCPU-hours."]}}